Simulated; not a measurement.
{"formula": "AgMgIrF6", "space_group": "P-31c", "property": "band gap under pressure", "method": {"name": "r²SCAN, from cells of slightly less and more volume with the shape and atoms relaxed, at 0 K", "program": "dft", "known_error": "In our tests of r²SCAN on nine mostly stiff crystals without moments, the gap's dE/d ln V was on average 1.0 eV from the measured one and its dE/dP 7 meV per GPa, though a soft crystal's error per GPa can be many times that."}, "notes": ["The slopes leave out spin–orbit coupling, which can change them.", "The remaining notes are on the crystal's structure and ground state.", "r²SCAN puts Cu's and Ag's filled d levels too high, so such a compound's gap is typically 1 to 2 eV too narrow, and can close.", "With spin–orbit coupling a gap in r²SCAN is usually too narrow, so it needn't be nearer the real one than the gap without."], "caution": "Some of these results are doubtful; see the notes after them.", "structure": {"cell": {"a": 5.311, "c": 10.401}, "sites": [["Ag", "2b", 0, 0, 0], ["Mg", "2c", "1/3", "2/3", 0.25], ["Ir", "2d", "2/3", "1/3", 0.25], ["F", "12i", 0.0028, 0.3584, 0.1488]], "relaxed_in": "r²SCAN", "starting_structure": "a calculated one from the Alexandria database"}, "values": {"gap_slope_with_pressure_meV_per_GPa": null, "gap_slope_with_log_volume_eV": null, "least_direct_gap_slope_with_log_volume_eV": null, "hydrostatic_bulk_modulus_GPa": 51.0}, "ground_state": {"method": "r²SCAN", "program": "dft", "energy_above_hull_meV_per_atom": 59, "band_gap_eV": 2.54, "band_gap_with_spin_orbit_eV": 2.22, "magnetic_order": "none"}, "notes_on_the_results": {"notes": ["With 2% less and more volume (steps of 0.02 in ln V), and the shape and atoms relaxed, the pressure changes by +1.06 and −0.98 GPa, which is a bulk modulus of 51.0 GPa. Each 1% of volume changes a by 0.08% and c by 0.83%.", "The r²SCAN gap changes by +30 meV when squeezed and by −40 meV when stretched. Those make no single slope. The squeezed side alone gives a dE/d ln V of −1.48 eV and the stretched side −2.02, and neither counts as a result.", "The least direct gap changes by +30 meV when squeezed and by −40 meV when stretched. Those make no single slope. The squeezed side alone gives a dE/d ln V of −1.48 eV and the stretched side −2.02, and neither counts as a result."]}, "run_times": {"this_property": ["r²SCAN relaxation in a fixed cell, 7 runs (18 atoms, 196 k-points): from 9 s (1 step) to 21 s (4 steps) on 16 vCPUs (Intel Xeon), summing to 2.0 min.", "r²SCAN single point with band energies, 3 runs (18 atoms, 48 k-points, bands at 30 k-points): 19 to 20 s each on 4 vCPUs (Intel Xeon), summing to 58 s.", "Together these used 35 vCPU-minutes."]}}